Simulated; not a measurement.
{"reaction": "Sn(tBu)(NMe2)3 + HF → SnF(NMe2)3 + isobutane", "what": "Exchange of tBu in (tert-butyl)tris(dimethylamido)tin with HF, in the gas", "ligands": {"tBu": "tert-butyl", "NMe2": "dimethylamido"}, "about": "Each species is calculated as one uncharged molecule in vacuum, in its lowest form found, whatever its form in a real solid, liquid or vapour. Molecules are chosen to fill series, and some have never been made.", "series": ["Exchange of X in Sn(NMe2)3X with HF, in the gas", "Exchange of tBu in Sn(tBu)(NMe2)3 with a co-reactant, in the gas"], "method": {"program": "The DFT code, in Gaussian basis sets, with all electrons and scalar relativity (X2C).", "structures": "Shapes, conformers and spins were searched with the learned potential OrbMol-v2. The lowest few of each spin were then relaxed in PBE0-D3(BJ), which also gave the harmonic vibrations. That used x2c-TZVPPall on C and H, and the energies' basis on other atoms.", "energies": "Single points on those structures, each with a search for lower electronic states, in x2c-TZVPPall (quadruple zeta from K on) with added diffuse functions, and with no counterpoise correction. Open shells are unrestricted, and so is a singlet where that lowers it. Each species has the spin that is lowest in ωB97M-V, which is the main method. ωB97M(2) is a double hybrid.", "CCSD(T)": "On restricted Hartree–Fock orbitals, in x2c-TZVPPall, plus MP2's change on going to x2c-QZVPPall with added diffuse functions. Hf to Hg instead have cc-pwCVTZ-PP and cc-pwCVQZ-PP, with core potentials. The valence is correlated, with any shells just under it, and the rest is frozen. It isn't extrapolated to a complete basis.", "thermal_terms": "An ideal gas at 1 bar, of rigid rotors with PBE0-D3(BJ)'s unscaled harmonic vibrations. The entropy of modes under about 100 cm⁻¹ is damped by Grimme's formula. Only one conformer counts, so entropies and free energies of floppy molecules are rough. All the methods share these terms, and the spin–orbit shift.", "charges_and_bond_orders": "Intrinsic charges and spin populations come from the DFT code's own form of intrinsic atomic orbitals, and bond orders are Wiberg–Mayer indices in similar orbitals.", "spin_orbit_coupling": "Its shift is that of self-consistent two-component PBE0, in a triple-zeta basis with spin–orbit core potentials on heavy atoms. A light degenerate radical has its first-order lowering instead, and a free F, Cl or Br atom has its hydride's shift plus that lowering (an atom's from the DFT code's built-in PBE atom)."}, "check_against_measurements": "This reaction counts as unchecked, as the check had too few cases like it. On 30 measured exchange enthalpies (nearly all the mean, per ligand, of replacing all of a centre's halides, methyls or hydrides with HF or water), ωB97M-V is off by a mean of 5 kJ/mol (11%), and passes the marks that were set beforehand.", "check_of_the_search": "Of 139 random reactions that were searched again, with 2.5 times the effort and other random starts, 0 of 263 species and 2 of 32 saddles came out over 4 kJ/mol lower. The largest fall in a barrier was 41 kJ/mol (13%). The reaction enthalpies moved by a mean of 0.1 kJ/mol (0.04%). That leaves out 1 whose repeat hadn't ended.", "products_less_reactants": {"enthalpy_at_298_K_kJ_per_mol": {"ωB97M-V": -91.2, "PBE0-D3(BJ)": -86.2, "r²SCAN-D4": -102.5, "ωB97M(2)": -92.2, "CCSD(T)": -82.6}, "agreement": "The 5 values agree on its sign. They span 20 kJ/mol, or 22% of ωB97M-V's.", "its_parts_kJ_per_mol": {"ωB97M-V electronic energy": -96.8, "spin–orbit shift": 0.3, "PBE0-D3(BJ) zero-point energy": 9.5, "heating to 298 K": -4.2}, "PBE0-D3(BJ)_entropy_at_298_K_J_per_mol_K": 37, "ωB97M-V_Gibbs_energy_at_1_bar_kJ_per_mol": {"298 K": -102, "500 K": -110, "700 K": -117}, "D3(BJ)_dispersion's_part_of_PBE0's_value_kJ_per_mol": 25.5}, "barrier": {"path": "One step, in the reactant's spin, in which one molecule of the co-reactant binds to the centre, and passes a hydrogen to the leaving ligand's donor atom. No other mechanism was searched, and one may be faster. Any complex of the two reactants isn't calculated here. Where a Lewis acid meets a base such as NH3 or H2O, the barrier from their complex can be higher by 100 kJ/mol or more.", "search": "It's the lowest found in 40 tries with the learned potential OrbMol-v2, refined in PBE0-D3(BJ). Only the potential's own saddle, which lies close by, was followed downhill to both sides.", "check_against_measurements": "This kind of step is unchecked, as the check had no such case. A check on 9 measured activation energies (of β-hydride elimination from alkyls of B, Al and Ga, and of the decay of SiH4, Si2H6 and GeH4) missed its marks, as only 5 gave a saddle in PBE0. With ωB97M-V added for such saddles, 9 of the same cases give one, and ωB97M-V is off by a mean of 10 kJ/mol (6.3%), and most on Si2H6, whose saddle lies under its products. Its changes between like molecules are 83% off, and too few are clear for a verdict.", "from_the_separate_reactants_to_the_saddle_without_tunnelling": {"enthalpy_at_298_K_kJ_per_mol": {"ωB97M-V": 99.4, "PBE0-D3(BJ)": 97.5, "r²SCAN-D4": 75.6, "ωB97M(2)": 104.0, "CCSD(T)": 111.5}, "agreement": "The 5 values agree on its sign. They span 36 kJ/mol, or 36% of ωB97M-V's.", "its_parts_kJ_per_mol": {"ωB97M-V electronic energy": 104.4, "spin–orbit shift": 0.2, "PBE0-D3(BJ) zero-point energy": 0.6, "heating to 298 K": -5.8}, "PBE0-D3(BJ)_entropy_at_298_K_J_per_mol_K": -155, "ωB97M-V_Gibbs_energy_at_1_bar_kJ_per_mol": {"298 K": 146, "500 K": 177, "700 K": 207}, "D3(BJ)_dispersion's_part_of_PBE0's_value_kJ_per_mol": -8.6}, "saddle_in_PBE0-D3(BJ)": {"imaginary_wavenumber_cm⁻¹": 1129, "breaking": [{"bond": "F–H", "length_Å": 1.179, "order": 0.34}, {"bond": "Sn–C", "length_Å": 2.485, "order": 0.36}], "forming": [{"bond": "C–H", "length_Å": 1.404, "order": 0.38}, {"bond": "Sn–F", "length_Å": 2.304, "order": 0.19}], "moving_hydrogen's_intrinsic_charge_e": 0.32, "centre's_intrinsic_charge_e": 1.5, "atoms_Å": "Sn 0.000 0.000 0.000; C -2.444 0.314 1.829; C -2.186 -0.823 0.848; C -3.538 -1.196 0.198; C -1.657 -2.064 1.555; H -2.781 1.221 1.321; H -3.231 0.017 2.532; H -1.563 0.564 2.419; H -3.438 -2.016 -0.513; H -4.217 -1.512 0.997; H -3.990 -0.350 -0.322; H -2.417 -2.441 2.249; H -0.760 -1.860 2.140; H -1.427 -2.867 0.851; C 0.593 -2.304 -1.909; N 1.092 -1.474 -0.841; C 2.514 -1.242 -0.943; H 0.743 -1.864 -2.906; H -0.473 -2.495 -1.796; H 1.115 -3.269 -1.893; H 2.864 -0.602 -0.130; H 2.804 -0.771 -1.895; H 3.059 -2.193 -0.872; C 0.911 1.270 2.623; N 1.007 0.132 1.751; C 1.659 -0.993 2.362; H 0.378 2.088 2.135; H 1.909 1.637 2.902; H 0.385 1.033 3.562; H 2.699 -0.749 2.628; H 1.680 -1.846 1.682; H 1.160 -1.311 3.292; C -1.021 2.539 -1.346; N -0.054 1.969 -0.441; C 1.221 2.647 -0.500; H -1.983 2.038 -1.262; H -0.714 2.483 -2.401; H -1.165 3.599 -1.101; H 1.105 3.697 -0.204; H 1.937 2.190 0.186; H 1.665 2.640 -1.508; F -1.600 -0.345 -1.621; H -1.886 -0.569 -0.499"}}, "rates": {"method": "Transition-state theory for this one path, with no tunnelling or recrossing, for a free precursor molecule in 100 Pa of the co-reactant. It's capped where the step or its reverse would outrun the collisions of hard spheres 5 Å across. Where the two bind by over about 90 kJ/mol, most of the precursor can be held as their complex, and reacts more slowly than this. It's the forward rate alone, in the high-pressure limit, so a small molecule at a reactor's pressure can be far slower, and a surface far faster. The rates aren't checked against measurements, and an error of 10 kJ/mol changes one 8-fold at 300 °C. The methods share their entropies, whose error can be tenfold too, and isn't in the spread.", "200 °C": {"log10_of_the_rate_per_s": {"ωB97M-V": -9.1, "PBE0-D3(BJ)": -8.8, "r²SCAN-D4": -6.4, "ωB97M(2)": -9.6, "CCSD(T)": -10.4}, "spread_across_methods_in_powers_of_ten": 4.0, "in_ωB97M-V": {"set_by": "the saddle", "ΔH_kJ_per_mol": 99, "log10_of_the_prefactor_of_exp(−ΔH/RT)_per_s": 1.8}}, "300 °C": {"log10_of_the_rate_per_s": {"ωB97M-V": -7.1, "PBE0-D3(BJ)": -6.9, "r²SCAN-D4": -4.9, "ωB97M(2)": -7.5, "CCSD(T)": -8.1}, "spread_across_methods_in_powers_of_ten": 3.3, "in_ωB97M-V": {"set_by": "the saddle", "ΔH_kJ_per_mol": 99, "log10_of_the_prefactor_of_exp(−ΔH/RT)_per_s": 1.9}}, "400 °C": {"log10_of_the_rate_per_s": {"ωB97M-V": -5.6, "PBE0-D3(BJ)": -5.5, "r²SCAN-D4": -3.8, "ωB97M(2)": -6.0, "CCSD(T)": -6.6}, "spread_across_methods_in_powers_of_ten": 2.8, "in_ωB97M-V": {"set_by": "the saddle", "ΔH_kJ_per_mol": 99, "log10_of_the_prefactor_of_exp(−ΔH/RT)_per_s": 2.0}}}, "species": [{"species": "Sn(tBu)(NMe2)3", "name": "(tert-butyl)tris(dimethylamido)tin", "formula": "C10H27N3Sn", "spin": "singlet", "starts_relaxed": {"by the learned potential": 32, "by DFT, until clearly higher": 2}, "in_PBE0-D3(BJ)": {"bonds_to_the_centre": [{"ligand": "tBu", "count": 1, "distances_Å": {"Sn–C": 2.178}, "bond_order": 0.78, "relaxed_force_constant_N_per_m": 182, "ligand's_intrinsic_charge_e": -0.2}, {"ligand": "NMe2", "count": 2, "distances_Å": {"Sn–N": 2.035}, "bond_order": 0.77, "relaxed_force_constant_N_per_m": 243, "ligand's_intrinsic_charge_e": -0.38}, {"ligand": "NMe2", "count": 1, "distances_Å": {"Sn–N": 2.024}, "bond_order": 0.79, "relaxed_force_constant_N_per_m": 266, "ligand's_intrinsic_charge_e": -0.39}], "angles_degrees": {"C–Sn–N": [113, 114], "N–Sn–N": [100, 116]}, "centre's_charge_e": {"intrinsic": 1.35, "Bader": 1.98}, "dipole_moment_D": 1.41, "highest_filled_level_eV": -5.6, "orbital_gap_eV": 5.29, "zero_point_energy_kJ_per_mol": 959.7, "entropy_at_298_K_J_per_mol_K": 632, "strongest_harmonic_infrared_bands_[cm⁻¹,km/mol]": [[989, 299], [2941, 470], [2954, 244], [3000, 269], [3011, 161]], "atoms_Å": "Sn 0.000 0.000 0.000; C -2.534 0.317 1.558; C -1.971 -0.716 0.589; C -2.930 -0.913 -0.576; C -1.752 -2.038 1.314; H -2.691 1.288 1.083; H -3.503 -0.026 1.942; H -1.877 0.470 2.418; H -2.570 -1.653 -1.293; H -3.895 -1.272 -0.195; H -3.123 0.013 -1.121; H -2.710 -2.415 1.694; H -1.080 -1.928 2.169; H -1.333 -2.805 0.658; C 0.398 -2.195 -2.071; N 1.044 -1.366 -1.088; C 2.398 -1.033 -1.457; H 0.301 -1.717 -3.060; H -0.603 -2.484 -1.743; H 0.967 -3.123 -2.220; H 2.864 -0.418 -0.684; H 2.468 -0.487 -2.412; H 3.001 -1.945 -1.562; C 1.147 1.386 2.424; N 1.281 0.255 1.546; C 1.906 -0.880 2.170; H 0.654 2.214 1.910; H 2.133 1.740 2.757; H 0.567 1.159 3.335; H 2.929 -0.634 2.491; H 1.970 -1.715 1.471; H 1.368 -1.229 3.068; C -1.109 2.354 -1.578; N -0.040 1.900 -0.729; C 1.222 2.517 -1.057; H -2.063 1.918 -1.275; H -0.958 2.119 -2.645; H -1.217 3.445 -1.505; H 1.155 3.607 -0.940; H 2.007 2.160 -0.387; H 1.545 2.322 -2.092"}}, {"species": "HF", "name": "hydrogen fluoride", "formula": "HF", "smiles": "F", "spin": "singlet"}, {"species": "SnF(NMe2)3", "name": "tris(dimethylamido)fluorotin", "formula": "C6H18FN3Sn", "spin": "singlet", "starts_relaxed": {"by the learned potential": 32, "by DFT, until clearly higher": 3}, "in_PBE0-D3(BJ)": {"bonds_to_the_centre": [{"ligand": "F", "count": 1, "distances_Å": {"Sn–F": 1.934}, "bond_order": 0.56, "relaxed_force_constant_N_per_m": 335, "ligand's_intrinsic_charge_e": -0.61}, {"ligand": "NMe2", "count": 2, "distances_Å": {"Sn–N": 2.01}, "bond_order": 0.79, "relaxed_force_constant_N_per_m": 264, "ligand's_intrinsic_charge_e": -0.35}, {"ligand": "NMe2", "count": 1, "distances_Å": {"Sn–N": 1.991}, "bond_order": 0.85, "relaxed_force_constant_N_per_m": 297, "ligand's_intrinsic_charge_e": -0.34}], "angles_degrees": {"F–Sn–N": [102, 116], "N–Sn–N": [106, 125]}, "centre's_charge_e": {"intrinsic": 1.65, "Bader": 2.28}, "dipole_moment_D": 2.59, "highest_filled_level_eV": -6.07, "orbital_gap_eV": 5.43, "zero_point_energy_kJ_per_mol": 648.7, "entropy_at_298_K_J_per_mol_K": 550, "strongest_harmonic_infrared_bands_[cm⁻¹,km/mol]": [[990, 299], [1235, 122], [2964, 443], [2978, 176], [3018, 273]], "atoms_Å": "Sn 0.000 0.000 0.000; F -0.492 1.523 1.086; C 2.193 -0.149 2.034; N 1.865 -0.378 0.646; C 2.577 -1.492 0.068; H 3.259 0.094 2.129; H 1.626 0.696 2.427; H 1.999 -1.023 2.675; H 2.306 -1.622 -0.983; H 2.392 -2.446 0.586; H 3.658 -1.308 0.106; C 1.302 0.989 -2.514; N 0.145 0.334 -1.957; C -1.034 0.429 -2.783; H 2.153 0.911 -1.836; H 1.125 2.056 -2.712; H 1.587 0.522 -3.466; H -1.883 -0.057 -2.300; H -1.315 1.471 -2.992; H -0.867 -0.067 -3.748; C -1.576 -2.496 -0.408; N -1.584 -1.212 0.251; C -2.268 -1.226 1.522; H -1.058 -2.436 -1.369; H -1.097 -3.289 0.187; H -2.605 -2.820 -0.612; H -2.240 -0.238 1.983; H -3.322 -1.495 1.375; H -1.844 -1.951 2.234"}}, {"species": "isobutane", "name": "isobutane", "formula": "C4H10", "smiles": "CC(C)C", "spin": "singlet"}], "run_times": ["search over shapes, conformers and spins, with the learned potential OrbMol-v2, 4 runs (2 to 41 atoms): 10 to 661 s each on 4 vCPUs (AMD EPYC).", "PBE0-D3(BJ) relaxations and vibrations, in the DFT code, 2 runs (29 to 41 atoms): 293 to 694 s each on 16 vCPUs (AMD EPYC).", "single points in four functionals, with PBE0's charges and bond orders, in the DFT code, 3 runs (29 to 43 atoms): 97 to 314 s each on 16 vCPUs (AMD EPYC).", "PBE0-D3(BJ) relaxations and vibrations, in the DFT code, 2 runs (2 to 14 atoms): 4 to 44 s each on 4 vCPUs (AMD EPYC).", "single points in four functionals, with PBE0's charges and bond orders, in the DFT code, 2 runs (2 to 14 atoms): 9 to 52 s each on 4 vCPUs (AMD EPYC).", "PBE0 single points without and with spin–orbit coupling, in the DFT code, 2 runs (41 to 43 atoms): 29 to 35 s each on 16 vCPUs (AMD EPYC).", "CCSD(T) in a triple-zeta basis, and MP2 in a quadruple-zeta one, in the DFT code, 3 runs (29 to 43 atoms): 51 to 180 s each on one H200.", "PBE0 single points without and with spin–orbit coupling, in the DFT code, 2 runs (2 to 14 atoms): 3 to 10 s each on 4 vCPUs (AMD EPYC).", "CCSD(T) in a triple-zeta basis, and MP2 in a quadruple-zeta one, in the DFT code (2 atoms): 3 s on 4 vCPUs (AMD EPYC).", "PBE0 single points without and with spin–orbit coupling, in the DFT code (29 atoms): 15 s on 8 vCPUs (AMD EPYC).", "CCSD(T) in a triple-zeta basis, and MP2 in a quadruple-zeta one, in the DFT code (14 atoms): 26 s on 16 vCPUs (AMD EPYC).", "search for the saddle point, with the learned potential OrbMol-v2 (43 atoms): 2,241 s on 4 vCPUs (AMD EPYC).", "PBE0-D3(BJ) saddle search and vibrations, in the DFT code (43 atoms): 402 s on 16 vCPUs (AMD EPYC)."]}